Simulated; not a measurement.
{"material": "amorphous SiO₂/largely crystalline HfO₂ with an oxide layer of 75% Ag and 25% C", "family": "dipole layers between amorphous silica and largely crystalline hafnia", "design": {"dopant": "C", "codopant": "Ag", "share": 75}, "added_cations_1e14_per_cm2": {"Ag": 5.44, "C": 1.81}, "method": "Learned potentials made this structure. NEP89 quenched the two films, and PET-MAD relaxed them, and then, with every mass set to 25 u, melted the middle of the stack at 5000 K, held it at 3200 K for 4.5 ps, cooled it to 1400 K in 9 ps and then to 100 K, and relaxed it. r²SCAN at 500 eV (PAW, Γ point, dipole correction) then relaxed it for up to 12 steps, towards 0.12 eV/Å. Atoms tagged 0 stayed where the potentials put them, and those tagged 2 moved as one body. The undoped stacks' and crystalline oxides' values were calculated beforehand in the DFT code, with the same PAW files. A threshold shift is the vacuum step of a blank, which is the same stack with a layer of HfO₂, less this stack's. In trials with C alone, no chain of bonds joined the silica to the hafnia in 12 of 16 cells. The shift of such a cell is that of two separate faces with the oxide between them, and not of a bonded gate stack. About half of the carbon was free CO₂.", "check_against_measurements": "This method missed its check: for six elements, differences between mean shifts were 0.32 V off, where 0.25 was allowed and predicting no change gives 0.44. That supports a large change's direction, and not its size. The other quantities are unchecked. No measured shift was compared for Ag. No measured shift was compared for C.", "limits": "There is no silicon channel, gate metal or fixed charge, and the layer was put at the interface by hand. The potentials have no explicit long-range electrostatics. PET-MAD's energies favour large dipoles more than r²SCAN's do, so it probably exaggerates differences between layers. The slab's free faces can set its gap. The melt's height is fixed by an assumed volume for each oxide, which the added thickness mostly repeats.", "note": "This is one small glass. Its step scatters from glass to glass by 0.6 to 1.2 V, depending on the layer, so only the mean of many is a prediction. A state's shares are as the DFT code divides it among the atoms, and another division would give other shares.", "zero_of_the_shifts": "The blank only adds HfO₂ to HfO₂, which should shift nothing, yet its vacuum step lies 0.26 ± 0.05 V from that of the stack with no layer, for an unknown cause. So the zero of these shifts is unsure by about that much, and those from the blank were mostly more negative than the measured ones.", "threshold_shift_of_all_cells_V": {"mean": -0.906, "standard_error": 0.093, "cells": 125, "mean_from_the_stack_with_no_layer": -0.631}, "r2SCAN": {"vacuum_step_hafnia_less_silica_eV": -1.722, "slab_gap_eV": 2.525, "highest_filled_state_shares": {"O": 0.52, "Si": 0.0, "Hf": 0.01, "Ag": 0.46, "C": 0.01}, "lowest_empty_state_shares": {"O": 0.46, "Si": 0.0, "Hf": 0.52, "Ag": 0.02, "C": 0.0}, "threshold_shift_V": 0.048, "largest_force_left_eV_per_angstrom": 0.068, "dopants": {"Ag": {"effective_coordination_number": 2.79, "oxygen_bond_angstrom": 2.276, "share_of_its_oxygens_on_Si": 0.53, "share_of_its_oxygens_on_Hf": 0.53}, "C": {"effective_coordination_number": 2.97, "oxygen_bond_angstrom": 1.286, "share_of_its_oxygens_on_Si": 0.0, "share_of_its_oxygens_on_Hf": 0.67}}, "Si_O_Si_bridges": 43, "oxygens_on_one_Si": 10, "O_O_bonds": 0}, "structure_from_the_learned_potentials": {"cell_angstrom": [10.5, 10.5, 29.0], "elements": "O O O Si O O O Si Si Si O O O O Si O O O O O O O O O O Si Si O O O Si Si O Si O O Si O O O Si Si Si O Si O O Si O O O O O O O O Si O Si O O Si Si O Si O Si Si O Si O O O Hf O O Hf O O Hf O O O Hf O O Hf Hf Hf O O Hf Hf O O O Hf Hf O O O O O O O Hf O Hf Hf Hf O O O O O O O Hf O O Hf O O Hf O Hf O O O Hf Hf O Hf O O O O O O O O Hf Hf O Ag Ag O Ag Ag C O O Ag O O O O Ag C", "tags": "100111011010110110000010100110101110001000001010011100100010110000110111221221111112122221112211212222122111121212221111221121111111212112222121111111111111111", "positions_angstrom": [[0.103, 2.245, 10.686], [8.244, 7.063, 5.138], [1.873, 1.411, 6.957], [3.056, 3.672, 12.09], [4.077, 2.721, 12.85], [2.445, 6.13, 10.06], [1.326, 9.439, 7.226], [6.66, 6.099, 10.81], [9.572, 2.613, 9.512], [7.905, 9.722, 8.433], [7.739, 3.894, 14.45], [9.821, 8.393, 6.416], [7.442, 9.779, 15.656], [10.257, 1.478, 13.241], [4.308, 3.884, 6.346], [3.121, 7.838, 11.814], [5.882, 3.422, 9.866], [9.495, 9.501, 8.763], [7.973, 9.884, 5.223], [5.726, 4.216, 5.623], [7.394, 2.097, 5.49], [3.8, 10.243, 7.452], [9.445, 3.86, 12.426], [7.485, 3.846, 7.54], [7.339, 5.79, 9.367], [7.238, 3.66, 5.927], [0.405, 1.994, 6.707], [1.539, 3.334, 12.535], [7.087, 2.652, 12.209], [1.698, 5.361, 7.693], [6.362, 9.109, 10.992], [2.68, 9.256, 8.074], [3.33, 3.688, 10.492], [3.405, 9.255, 11.018], [8.122, 1.98, 9.89], [7.784, 0.582, 7.553], [1.443, 4.853, 6.163], [3.001, 4.612, 5.652], [8.279, 6.716, 15.48], [8.394, 4.509, 5.148], [8.338, 4.94, 8.398], [3.43, 1.327, 7.347], [1.965, 6.646, 8.632], [0.536, 7.417, 8.689], [5.922, 10.413, 15.76], [4.382, 4.26, 7.95], [9.381, 4.218, 9.395], [0.031, 8.687, 7.819], [7.431, 8.528, 7.395], [2.467, 9.547, 9.702], [7.042, 7.633, 11.166], [5.649, 1.128, 10.86], [0.649, 3.451, 6.07], [0.347, 5.81, 5.359], [7.205, 9.823, 9.831], [4.195, 2.248, 6.259], [9.213, 5.822, 5.674], [9.158, 5.789, 7.301], [6.73, 2.276, 10.643], [9.852, 1.128, 5.826], [5.023, 6.074, 10.774], [0.072, 2.696, 12.248], [8.248, 0.815, 5.999], [3.086, 7.684, 8.014], [8.273, 8.459, 5.98], [10.147, 2.132, 8.102], [3.502, 6.36, 11.259], [4.356, 3.337, 9.294], [3.798, 1.894, 8.819], [7.871, 3.959, 12.87], [3.171, 5.297, 12.472], [7.227, 5.222, 12.054], [9.213, 1.11, 21.586], [5.29, 9.947, 22.287], [4.589, 8.103, 18.107], [4.016, 2.804, 23.484], [5.489, 6.268, 21.974], [2.756, 9.9, 20.028], [9.529, 8.063, 21.23], [4.998, 0.949, 12.737], [6.419, 9.766, 12.469], [10.071, 5.864, 19.984], [5.607, 0.599, 17.203], [2.909, 7.83, 23.231], [5.714, 9.455, 20.282], [1.121, 4.48, 21.791], [5.383, 2.734, 21.944], [7.843, 1.068, 23.122], [0.451, 6.477, 21.774], [5.776, 0.991, 14.572], [4.939, 6.302, 19.872], [8.248, 8.296, 16.814], [2.669, 4.483, 23.094], [3.47, 9.785, 23.679], [8.898, 3.881, 21.226], [7.263, 6.849, 20.875], [0.05, 2.678, 22.051], [6.236, 0.59, 19.066], [6.088, 8.216, 22.776], [6.938, 6.055, 23.472], [3.875, 4.388, 21.449], [6.403, 4.453, 21.567], [2.804, 3.551, 19.165], [8.803, 9.589, 23.085], [1.214, 8.425, 22.321], [4.646, 4.359, 19.288], [2.332, 0.977, 17.923], [6.358, 7.782, 19.235], [8.31, 5.014, 19.473], [8.064, 7.689, 22.646], [2.037, 8.351, 17.959], [9.212, 2.737, 23.604], [4.012, 5.122, 17.419], [1.538, 2.813, 23.656], [1.639, 6.239, 23.535], [1.193, 0.822, 22.116], [10.04, 8.751, 16.832], [3.395, 8.346, 16.404], [10.137, 5.47, 15.298], [9.705, 3.863, 18.499], [10.3, 9.918, 21.523], [3.942, 7.858, 21.573], [2.063, 9.645, 15.747], [2.734, 1.44, 19.699], [6.226, 0.124, 23.862], [3.148, 8.032, 19.632], [7.322, 9.337, 18.341], [4.919, 2.226, 19.704], [7.792, 6.741, 18.234], [1.076, 4.63, 19.298], [9.712, 1.743, 18.857], [7.807, 1.67, 19.059], [7.975, 4.381, 22.97], [3.402, 10.392, 12.162], [6.506, 1.006, 21.558], [1.992, 6.4, 20.141], [6.561, 4.309, 18.61], [6.736, 2.82, 23.452], [9.368, 6.114, 22.982], [3.892, 1.008, 21.608], [4.094, 6.096, 23.493], [0.938, 10.043, 17.443], [2.768, 1.204, 23.255], [4.931, 9.15, 15.496], [8.354, 0.566, 13.902], [7.056, 4.326, 16.46], [2.981, 6.382, 15.936], [9.236, 2.656, 15.61], [1.125, 0.248, 14.243], [9.418, 6.399, 14.866], [9.738, 7.096, 13.835], [0.795, 2.492, 20.056], [1.325, 5.795, 13.793], [4.874, 8.981, 10.39], [10.153, 1.189, 17.047], [1.76, 5.284, 17.43], [10.481, 10.4, 19.469], [7.991, 8.341, 13.366], [2.905, 5.56, 16.951]]}, "structure_after_r2SCAN": {"cell_angstrom": [10.5, 10.5, 29.0], "elements": "O O O Si O O O Si Si Si O O O O Si O O O O O O O O O O Si Si O O O Si Si O Si O O Si O O O Si Si Si O Si O O Si O O O O O O O O Si O Si O O Si Si O Si O Si Si O Si O O O Hf O O Hf O O Hf O O O Hf O O Hf Hf Hf O O Hf Hf O O O Hf Hf O O O O O O O Hf O Hf Hf Hf O O O O O O O Hf O O Hf O O Hf O Hf O O O Hf Hf O Hf O O O O O O O O Hf Hf O Ag Ag O Ag Ag C O O Ag O O O O Ag C", "tags": "100111011010110110000010100110101110001000001010011100100010110000110111221221111112122221112211212222122111121212221111221121111111212112222121111111111111111", "positions_angstrom": [[0.092, 2.259, 10.694], [8.244, 7.063, 5.138], [1.873, 1.411, 6.957], [3.061, 3.708, 12.078], [4.049, 2.733, 12.848], [2.433, 6.134, 10.065], [1.326, 9.439, 7.226], [6.657, 6.14, 10.777], [9.572, 2.62, 9.508], [7.905, 9.722, 8.433], [7.688, 4.012, 14.422], [9.821, 8.393, 6.416], [7.459, 9.918, 15.652], [10.284, 1.581, 13.269], [4.308, 3.884, 6.346], [3.135, 7.855, 11.796], [5.886, 3.448, 9.858], [9.495, 9.501, 8.763], [7.973, 9.884, 5.223], [5.726, 4.216, 5.623], [7.394, 2.097, 5.49], [3.8, 10.243, 7.452], [9.424, 3.914, 12.416], [7.485, 3.846, 7.54], [7.348, 5.821, 9.344], [7.238, 3.66, 5.927], [0.405, 1.994, 6.707], [1.524, 3.433, 12.5], [7.085, 2.688, 12.2], [1.698, 5.361, 7.693], [6.364, 9.136, 10.991], [2.68, 9.256, 8.074], [3.335, 3.703, 10.481], [3.408, 9.279, 11.013], [8.12, 1.993, 9.884], [7.784, 0.582, 7.553], [1.443, 4.853, 6.163], [3.001, 4.612, 5.652], [8.341, 6.917, 15.444], [8.394, 4.509, 5.148], [8.338, 4.94, 8.398], [3.43, 1.327, 7.347], [1.965, 6.646, 8.632], [0.536, 7.417, 8.689], [5.948, 10.566, 15.729], [4.382, 4.26, 7.95], [9.379, 4.224, 9.396], [0.031, 8.687, 7.819], [7.431, 8.528, 7.395], [2.466, 9.559, 9.701], [7.037, 7.664, 11.164], [5.642, 1.164, 10.847], [0.649, 3.451, 6.07], [0.347, 5.81, 5.359], [7.209, 9.844, 9.831], [4.195, 2.248, 6.259], [9.213, 5.822, 5.674], [9.158, 5.789, 7.301], [6.734, 2.304, 10.637], [9.852, 1.128, 5.826], [5.023, 6.114, 10.714], [0.064, 2.769, 12.236], [8.248, 0.815, 5.999], [3.086, 7.684, 8.014], [8.273, 8.459, 5.98], [10.147, 2.132, 8.102], [3.515, 6.381, 11.235], [4.361, 3.337, 9.29], [3.798, 1.894, 8.819], [7.846, 4.014, 12.848], [3.224, 5.323, 12.46], [7.202, 5.252, 12.01], [9.26, 1.35, 21.554], [5.336, 10.186, 22.255], [4.643, 8.317, 18.064], [4.062, 3.044, 23.452], [5.535, 6.507, 21.942], [2.831, 10.14, 19.97], [9.579, 8.306, 21.195], [5.016, 0.981, 12.718], [6.428, 9.81, 12.46], [10.102, 6.081, 19.966], [5.628, 0.768, 17.163], [2.956, 8.069, 23.199], [5.765, 9.678, 20.247], [1.168, 4.72, 21.759], [5.429, 2.973, 21.912], [7.89, 1.307, 23.09], [0.498, 6.716, 21.742], [5.851, 1.138, 14.533], [4.984, 6.538, 19.84], [8.325, 8.475, 16.791], [2.716, 4.722, 23.062], [3.516, 10.024, 23.647], [8.94, 4.11, 21.2], [7.304, 7.096, 20.844], [0.097, 2.918, 22.019], [6.281, 0.8, 19.012], [6.135, 8.455, 22.744], [6.984, 6.294, 23.44], [3.922, 4.627, 21.416], [6.45, 4.692, 21.535], [2.846, 3.794, 19.154], [8.85, 9.828, 23.052], [1.261, 8.664, 22.289], [4.681, 4.598, 19.252], [2.382, 1.232, 17.886], [6.416, 8.01, 19.197], [8.358, 5.235, 19.425], [8.111, 7.928, 22.614], [2.088, 8.552, 17.932], [9.258, 2.976, 23.572], [4.02, 5.386, 17.41], [1.585, 3.052, 23.624], [1.686, 6.478, 23.503], [1.24, 1.061, 22.084], [10.097, 8.996, 16.8], [3.438, 8.502, 16.371], [10.104, 5.547, 15.197], [9.744, 4.088, 18.465], [10.347, 10.157, 21.491], [3.989, 8.097, 21.541], [2.14, 9.843, 15.741], [2.79, 1.687, 19.655], [6.273, 0.364, 23.83], [3.207, 8.26, 19.59], [7.382, 9.545, 18.31], [4.964, 2.448, 19.648], [7.853, 6.951, 18.212], [1.114, 4.855, 19.27], [9.759, 1.959, 18.814], [7.848, 1.883, 18.983], [8.022, 4.62, 22.937], [3.416, 10.408, 12.165], [6.553, 1.245, 21.526], [2.033, 6.635, 20.106], [6.597, 4.53, 18.565], [6.783, 3.059, 23.42], [9.414, 6.353, 22.95], [3.939, 1.247, 21.576], [4.141, 6.335, 23.461], [1.015, 10.264, 17.417], [2.815, 1.443, 23.223], [4.942, 9.324, 15.436], [8.41, 0.84, 14.102], [7.037, 4.399, 16.425], [2.966, 6.554, 15.866], [9.437, 3.056, 15.622], [1.183, 0.366, 14.215], [9.436, 6.541, 14.804], [9.802, 7.239, 13.789], [0.831, 2.728, 20.024], [1.336, 5.871, 13.718], [4.878, 9.021, 10.386], [10.23, 1.421, 17.02], [1.763, 5.467, 17.382], [10.538, 10.63, 19.443], [8.193, 8.63, 13.274], [2.904, 5.766, 16.909]]}, "run_times": ["melt and quench of 2 cells with the learned potential PET-MAD, 64 runs (159 atoms): 2,135 to 7,452 s each on 4 vCPUs (AMD EPYC, Intel Xeon).", "r²SCAN relaxation, 126 runs (159 atoms): 114 to 886 s each on 16 vCPUs (AMD EPYC, Intel Xeon).", "HSE06 single point, 4 runs (159 atoms): 567 to 666 s each on 16 vCPUs (AMD EPYC, Intel Xeon)."]}